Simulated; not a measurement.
{"subject": "A step of wet etching: the Ge–Si bond of Ge(OH)₃–SiH₃, attacked in water by peracetic acid, as an oxidant, with 3 further water molecules", "context": "The cluster is a free molecule that stands for one site of SiGe, with no lattice to hold it. The etchant is met in mixtures of HF, H₂O₂ and acetic acid. Clusters and etchants are crossed systematically, so this needn't be a workable etch, and one step's rate isn't a film's etch rate.", "cluster_smiles": "[OH][Ge:1]([OH])([OH])[SiH3:2]", "etchant_smiles": "[OH:3][O:4]C(C)=O", "numbered_atoms": "1 is the centre, 2 leaves it, and 3 or an atom like it attacks, and parts from 4. Protons on N, O, S and halogens are free to move, so the names are of the starting forms.", "total_charge": 0, "method": {"search": "A learned potential (OrbMol-v2), with a correction for the solvent that we fitted to DFT, searched at random for the complexes, intermediates and saddles, with protons passing directly or by way of the other molecules. It kept only paths on which the named etchant breaks the named bond, though a water may bind the centre too, and which leave the cluster's other bonds whole. So an attack by another of the molecules, on another bond or on a capping group may be faster. Most of that search ran on a quicker network that we taught to copy the potential, which then refined the lowest. A further search sought only a 1,2-shift, in which the oxidant's O binds one end of the bond, and the other end moves on to it as the oxidant splits. All structures are closed shells, so no path by way of radicals, or of the solid's own electrons and holes, was searched.", "structures_and_vibrations": "B3LYP-D4 in PySCF, in a C-PCM continuum of water with SMD's radii (but at least 2 Å for metals), then converged the lowest candidates, followed each saddle downhill to both its ends by relaxations in short steps, and gave the vibrations, by differences of its forces. Its basis is def2-SVP on H to F, and def2-TZVP on heavier atoms without the main groups' f functions, with diffuse functions on N, chalcogens and halogens. Every structure, vibration and energy here is from DFT or beyond. ", "energies": "Final energies are single points by PySCF, in the def2-TZVPD basis with density fitting, in SMD's continuum of water at 25 °C, with SMD18's radii for Br and I and at least 2 Å for each metal. Elements past Kr have def2's scalar-relativistic core potentials, and there is no other relativity, no spin–orbit coupling and no counterpoise correction. The second continuum is C-PCM, with 1.2 times the van der Waals radii (1.32 Å for H, and at least 2.4 Å for metals) and no surface tensions. The values in a vacuum are on the same structures. There most ions with two or more negative charges don't bind their last electrons, which only the basis holds in. CCSD(T) is a composite estimate of its basis limit in a vacuum, with ωB97M-V's solvation energy added: Hartree–Fock in quadruple zeta, MP2's correlation extrapolated from triple and quadruple zeta (both by PySCF), and Psi4's DLPNO-CCSD(T) less its local MP2 in triple zeta, with its normal cut-offs, but for a tight one on pairs and looser ones on triples. The bases are jun-cc-pV(n+d)Z for H, B to F and Al to Cl, cc-pwCVnZ for the d block, and aug-cc-pwCVnZ less its highest diffuse shell for the heavier p block, with core potentials from Cu on. The d block's outer cores and the heavier p block's d shells are correlated, and other cores are frozen. On 14 small reactions of ours, the local approximation was 0.014 eV (0.6% of their mean size) from canonical CCSD(T) on average, and at most 0.04 eV (3%), and bound every complex a little too weakly.", "charges_and_bond_orders": "Charges, Wiberg's bond orders (both in intrinsic atomic orbitals) and frontier levels are ωB97M-V's in SMD. Atoms are numbered by their lines in that point's own structure, and angles are in degrees.", "free_energies": "A free energy adds to each method's energy the zero-point and thermal terms of a rigid rotor and harmonic oscillator, with Grimme's free-rotor entropy for soft modes, at 1 mol/L. Each state is the lowest arrangement that was found for it, with no symmetry number or entropy of conformers, so values are for one bond. Changes of conformer and of hydrogen bonds, the moves of protons away from an intermediate's centre or within the reactants' and products' complexes, and a metal's uptake of water are all taken to be fast.", "barriers_and_rates": "The barrier is the largest rise in free energy along the path, from the separate reactants, their complex, or any intermediate that is reached before that rise's top. B3LYP-D4, with estimated thermal terms, judges which minima off the path are so reached. But where such a minimum seemed deep enough to raise the barrier, and its way in lay within about 30 kJ/mol of that top, ωB97M-V at 25 °C settles it for all methods. Every method's barrier is along the path that is lowest by ωB97M-V, which needn't be its own lowest. Rates are Eyring's, with no tunnelling or recrossing. The continuum is that of pure water at 25 °C at every temperature, which is a rough stand-in for a hot or concentrated bath, and its own entropy is counted in the energy. Bringing molecules together costs a gas's entropy here, so a barrier from the separate reactants probably grows too fast with temperature, by roughly 15 kJ/mol in 100 K, and these rates give no reliable activation energy."}, "known_errors": "These calculations missed their check against measurements, in every method. On 31 measured rates of molecules in water, ωB97M-V's barriers are 13 kJ/mol (17%) off on average, which is over a hundredfold in rate. It orders 49 of 53 clearly different pairs of molecules' rates rightly, but its differences are about as far off as the measured ones are large. Against 19 etch rates of Si, Ge and their compounds, each taken as one site's barrier, it's 27 kJ/mol (30%) off, and orders only 16 of 21 clear pairs rightly, so it doesn't predict selectivities. Its 22 activation energies are 30 kJ/mol (51%) too low on average. No molecule tested an oxidation, fluoride's attack on Si, or any bond of Si or Ge but Si–O, and nothing tested HfO₂, ZrO₂, a low-k film or any III–V compound but AlN. For bonds of Ge, ωB97M-V rightly makes SiGe slower than Si in TMAH, but with a barrier 40 kJ/mol (46%) too high. That of Ge in H₂O₂ is 57 (83%) too high, which wrongly makes it slower than Si there, though it really etches far faster. In our oxidations by peroxides, ωB97M-V is on average 14 kJ/mol (about 12% of the barrier) above CCSD(T) at 100 highest saddles whose O–O is over 1.7 Å, by up to 49, but on average level with it at 292 shorter ones. So a barrier with a long O–O is probably too high, and its choice between two mechanisms with unlike O–O lengths is unreliable. The products' complex is the lowest oxidised form that was found, which may lie further steps beyond the last saddle. In our own tests, three new searches in place of the one, with an earlier and less thorough way of following them up, moved 102 barriers by 4 kJ/mol (6%) on average, 13 of them by over 10, and by at most 26. Converging and vibrating the structures again in a triple-zeta basis on every atom moved 21 smaller cases' barriers by 1.2 kJ/mol (1.4%) on average, and by at most 4. The forces leave out the grid's response. Adding it, on a finer grid, moved 34 structures' free energies by 0.3 kJ/mol on average (0.4% of a typical barrier), and by at most 3.", "separate_reactants": {"about": "The zero of every level is the cluster alone at 1 mol/L, and the etchant together with its waters at 1 mol/L, each in the continuum.", "cluster": {"centre": "Ge2", "centre's_charge": 1.35, "centre's_neighbours": [{"atoms": "Ge2–Si5", "group": "SiH₃, which leaves", "length_ang": 2.4, "bond_order": 0.9, "charge": 0.41}, {"atoms": "Ge2–O1", "group": "OH", "length_ang": 1.802, "bond_order": 0.75, "charge": -0.89, "hydrogen_bonds_accepted": 0, "angle_from_the_leaving_atom": 115}, {"atoms": "Ge2–O3", "group": "OH", "length_ang": 1.795, "bond_order": 0.76, "charge": -0.88, "hydrogen_bonds_accepted": 0, "angle_from_the_leaving_atom": 117}, {"atoms": "Ge2–O4", "group": "OH", "length_ang": 1.808, "bond_order": 0.73, "charge": -0.89, "hydrogen_bonds_accepted": 0, "angle_from_the_leaving_atom": 114}], "highest_filled_eV": -10.209, "lowest_empty_eV": 0.716}, "etchant_with_its_waters": {"molecules": "C₂H₄O₃ + 3 H₂O", "highest_filled_eV": -11.032}}, "mechanism": "oxidation in several steps", "lowest_path_found": [{"point": "the reactants' complex", "molecules": "GeSiH₆O₃ + C₂H₄O₃ + 3 H₂O", "free_energy_at_25_C_kJ_per_mol": {"ωB97M-V": 20.7, "PBE0-D3(BJ)": 17.2, "r²SCAN-D4": 18.0, "LC-ωPBE-D3(BJ)": 22.0, "ωB97M-V in C-PCM": 25.6}, "energy_without_thermal_terms_by_ωB97M-V_kJ_per_mol": -43.3, "centre": "Ge2", "centre's_charge": 1.32, "centre's_neighbours": [{"atoms": "Ge2–Si5", "group": "SiH₃, which leaves", "length_ang": 2.395, "bond_order": 0.92, "charge": 0.44}, {"atoms": "Ge2–O1", "group": "OH", "length_ang": 1.841, "bond_order": 0.66, "charge": -0.8, "hydrogen_bonds_accepted": 2, "angle_from_the_leaving_atom": 113}, {"atoms": "Ge2–O3", "group": "OH", "length_ang": 1.801, "bond_order": 0.74, "charge": -0.84, "hydrogen_bonds_accepted": 1, "angle_from_the_leaving_atom": 116}, {"atoms": "Ge2–O4", "group": "OH", "length_ang": 1.776, "bond_order": 0.84, "charge": -0.89, "hydrogen_bonds_accepted": 0, "angle_from_the_leaving_atom": 113}]}, {"point": "saddle 1", "what": "Between the two ends of its descents, Si5–O6 forms, Ge2–Si5 breaks, H16 moves from O13 to O4, H25 moves from O6 to O11 and H29 moves from O11 to O13.", "unstable_mode_per_cm": "538i", "that_mode_mostly_changes": ["O13–H29", "O11–H29"], "free_energy_at_25_C_kJ_per_mol": {"ωB97M-V": 66.6, "PBE0-D3(BJ)": 60.5, "r²SCAN-D4": 49.4, "LC-ωPBE-D3(BJ)": 70.2, "ωB97M-V in C-PCM": 73.3}, "energy_without_thermal_terms_by_ωB97M-V_kJ_per_mol": 12.8, "centre": "Ge2", "centre's_charge": 1.26, "centre's_neighbours": [{"atoms": "Ge2–Si5", "group": "SiH₃(O), which leaves", "length_ang": 2.442, "bond_order": 0.81, "charge": 0.55}, {"atoms": "Ge2–O1", "group": "OH", "length_ang": 1.818, "bond_order": 0.73, "charge": -0.89, "hydrogen_bonds_accepted": 0, "angle_from_the_leaving_atom": 118}, {"atoms": "Ge2–O3", "group": "OH", "length_ang": 1.823, "bond_order": 0.72, "charge": -0.9, "hydrogen_bonds_accepted": 0, "angle_from_the_leaving_atom": 112}, {"atoms": "Ge2–O4", "group": "OH", "length_ang": 1.817, "bond_order": 0.71, "charge": -0.84, "hydrogen_bonds_accepted": 1, "angle_from_the_leaving_atom": 124}], "other_changing_bonds": [{"atoms": "O4–H16", "length_ang": 1.566, "bond_order": 0.17}, {"atoms": "Si5–O6", "length_ang": 1.993, "bond_order": 0.3}, {"atoms": "O6–H25", "length_ang": 1.563, "bond_order": 0.17}, {"atoms": "O11–H25", "length_ang": 1.022, "bond_order": 0.66}, {"atoms": "O11–H29", "length_ang": 1.192, "bond_order": 0.43}, {"atoms": "O13–H16", "length_ang": 1.021, "bond_order": 0.67}, {"atoms": "O13–H29", "length_ang": 1.226, "bond_order": 0.4}]}, {"point": "intermediate 1", "what": "an intermediate with the bond broken and nothing in its place", "molecules": "SiC₂H₆O₃ + GeH₄O₃ + 3 H₂O", "free_energy_at_25_C_kJ_per_mol": {"ωB97M-V": 2.6, "PBE0-D3(BJ)": 20.9, "r²SCAN-D4": 11.8, "LC-ωPBE-D3(BJ)": 37.8, "ωB97M-V in C-PCM": 4.1}, "energy_without_thermal_terms_by_ωB97M-V_kJ_per_mol": -60.5, "centre": "Ge2", "centre's_charge": 0.86, "centre's_neighbours": [{"atoms": "Ge2–Si5", "group": "SiH₃(O), which leaves", "length_ang": 4.433, "bond_order": 0, "charge": 1.01}, {"atoms": "Ge2–O1", "group": "OH", "length_ang": 1.88, "bond_order": 0.72, "charge": -0.85, "hydrogen_bonds_accepted": 1, "angle_from_the_leaving_atom": 147}, {"atoms": "Ge2–O3", "group": "OH", "length_ang": 1.887, "bond_order": 0.72, "charge": -0.86, "hydrogen_bonds_accepted": 1, "angle_from_the_leaving_atom": 68}, {"atoms": "Ge2–O4", "group": "OH₂", "length_ang": 2.122, "bond_order": 0.42, "charge": -0.7, "hydrogen_bonds_accepted": 0, "angle_from_the_leaving_atom": 66}]}, {"point": "saddle 2", "what": "Between the two ends of its descents, Ge2–O6 forms, O6–O7 breaks and H15 moves from O3 to O10.", "unstable_mode_per_cm": "385i", "that_mode_mostly_changes": ["O6–O7", "Ge2–O6"], "free_energy_at_25_C_kJ_per_mol": {"ωB97M-V": 35.0, "PBE0-D3(BJ)": 36.9, "r²SCAN-D4": 5.3, "LC-ωPBE-D3(BJ)": 77.4, "ωB97M-V in C-PCM": 29.8}, "energy_without_thermal_terms_by_ωB97M-V_kJ_per_mol": -25.5, "centre": "Ge2", "centre's_charge": 0.97, "centre's_neighbours": [{"atoms": "Ge2–Si5", "group": "SiH₃(O), which leaves", "length_ang": 3.183, "bond_order": 0.13, "charge": 0.95}, {"atoms": "Ge2–O1", "group": "OH", "length_ang": 1.857, "bond_order": 0.72, "charge": -0.85, "hydrogen_bonds_accepted": 1, "angle_from_the_leaving_atom": 116}, {"atoms": "Ge2–O3", "group": "OH₂", "length_ang": 2.044, "bond_order": 0.45, "charge": -0.7, "hydrogen_bonds_accepted": 0, "angle_from_the_leaving_atom": 99}, {"atoms": "Ge2–O4", "group": "OH", "length_ang": 1.869, "bond_order": 0.69, "charge": -0.85, "hydrogen_bonds_accepted": 1, "angle_from_the_leaving_atom": 146}, {"atoms": "Ge2–O6", "group": "O(O)(Si)", "length_ang": 2.43, "bond_order": 0.23, "charge": -0.53, "hydrogen_bonds_accepted": 0, "angle_from_the_leaving_atom": 33}], "other_changing_bonds": [{"atoms": "O6–O7", "length_ang": 1.598, "bond_order": 0.8}]}, {"point": "the products' complex", "molecules": "GeSiH₆O₄ + C₂H₄O₂ + 3 H₂O", "free_energy_at_25_C_kJ_per_mol": {"ωB97M-V": -434.2, "PBE0-D3(BJ)": -415.8, "r²SCAN-D4": -423.8, "LC-ωPBE-D3(BJ)": -431.1, "ωB97M-V in C-PCM": -436.0}, "energy_without_thermal_terms_by_ωB97M-V_kJ_per_mol": -500.7, "centre": "Ge2", "centre's_charge": 1.79, "centre's_neighbours": [{"atoms": "Ge2–Si5", "group": "SiH₃(O), which leaves", "length_ang": 3.207, "bond_order": 0, "charge": 1.02}, {"atoms": "Ge2–O1", "group": "OH", "length_ang": 1.775, "bond_order": 0.78, "charge": -0.87, "hydrogen_bonds_accepted": 0}, {"atoms": "Ge2–O3", "group": "OH", "length_ang": 1.762, "bond_order": 0.81, "charge": -0.89, "hydrogen_bonds_accepted": 0}, {"atoms": "Ge2–O4", "group": "OH", "length_ang": 1.774, "bond_order": 0.77, "charge": -0.86, "hydrogen_bonds_accepted": 1}, {"atoms": "Ge2–O6", "group": "O(Si)", "length_ang": 1.763, "bond_order": 0.73, "charge": -0.98, "hydrogen_bonds_accepted": 0}]}], "barrier": {"at_25_C_kJ_per_mol": {"ωB97M-V": 66.6, "PBE0-D3(BJ)": 60.5, "r²SCAN-D4": 49.4, "LC-ωPBE-D3(BJ)": 77.4, "ωB97M-V in C-PCM": 73.3}, "range_over_the_methods_kJ_per_mol": 28.0, "that_range_as_percent_of_ωB97M-V's_barrier": 42, "by_ωB97M-V_it_runs": "from the separate reactants to saddle 1", "its_parts_by_ωB97M-V_kJ_per_mol": {"energy_in_a_vacuum": 19.6, "the_continuum": -6.8, "zero_point_energy": -1.7, "thermal_enthalpy": -2.7, "minus_T_times_entropy": 58.1}, "the_same_rise_by_the_structures'_B3LYP-D4_kJ_per_mol": 60.6}, "rates": [{"celsius": 25, "barrier_by_ωB97M-V_kJ_per_mol": 66.6, "log10_of_the_rate_per_second_with_1_mol_per_L_of_etchant": {"ωB97M-V": 1.1, "PBE0-D3(BJ)": 2.2, "r²SCAN-D4": 4.1, "LC-ωPBE-D3(BJ)": -0.8, "ωB97M-V in C-PCM": 0.0}, "log10_of_the_dilute_rate_constant_from_the_separate_reactants_by_ωB97M-V_L_per_mol_s": 1.1}, {"celsius": 80, "barrier_by_ωB97M-V_kJ_per_mol": 77.7, "log10_of_the_rate_per_second_with_1_mol_per_L_of_etchant": {"ωB97M-V": 1.4, "PBE0-D3(BJ)": 2.3, "r²SCAN-D4": 3.9, "LC-ωPBE-D3(BJ)": -0.1, "ωB97M-V in C-PCM": 0.4}}], "another_path": {"mechanism": "oxidation in several steps", "points": ["the reactants' complex", "saddle 1", "intermediate 1", {"point": "saddle 3", "what": "Between the two ends of its descents, Ge2–Si5 forms.", "unstable_mode_per_cm": "132i", "that_mode_mostly_changes": ["Si5–O6", "Ge2–Si5"], "free_energy_at_25_C_kJ_per_mol": {"ωB97M-V": 65.0, "PBE0-D3(BJ)": 65.0, "r²SCAN-D4": 55.6, "LC-ωPBE-D3(BJ)": 80.2, "ωB97M-V in C-PCM": 60.9}, "energy_without_thermal_terms_by_ωB97M-V_kJ_per_mol": 2.5, "note": "By ωB97M-V, with the thermal terms, it lies under a neighbouring minimum, and so is no barrier from that side.", "centre": "Ge2", "centre's_charge": 1.19, "centre's_neighbours": [{"atoms": "Ge2–Si5", "group": "SiH₃(O), which leaves", "length_ang": 2.527, "bond_order": 0.69, "charge": 0.67}, {"atoms": "Ge2–O1", "group": "OH₂", "length_ang": 1.977, "bond_order": 0.48, "charge": -0.7, "hydrogen_bonds_accepted": 0, "angle_from_the_leaving_atom": 103}, {"atoms": "Ge2–O3", "group": "OH", "length_ang": 1.799, "bond_order": 0.8, "charge": -0.89, "hydrogen_bonds_accepted": 0, "angle_from_the_leaving_atom": 131}, {"atoms": "Ge2–O4", "group": "OH", "length_ang": 1.814, "bond_order": 0.76, "charge": -0.83, "hydrogen_bonds_accepted": 1, "angle_from_the_leaving_atom": 118}], "other_changing_bonds": [{"atoms": "Si5–O6", "length_ang": 1.891, "bond_order": 0.39}]}, {"point": "intermediate 2", "what": "an intermediate with the bond whole", "molecules": "GeSiC₂H₁₀O₆ + 3 H₂O", "free_energy_at_25_C_kJ_per_mol": {"ωB97M-V": 68.2, "PBE0-D3(BJ)": 68.3, "r²SCAN-D4": 59.8, "LC-ωPBE-D3(BJ)": 78.9, "ωB97M-V in C-PCM": 68.4}, "energy_without_thermal_terms_by_ωB97M-V_kJ_per_mol": -0.9, "centre": "Ge2", "centre's_charge": 1.22, "centre's_neighbours": [{"atoms": "Ge2–Si5", "group": "SiH₃(O), which leaves", "length_ang": 2.468, "bond_order": 0.79, "charge": 0.63}, {"atoms": "Ge2–O1", "group": "OH", "length_ang": 1.807, "bond_order": 0.77, "charge": -0.88, "hydrogen_bonds_accepted": 0, "angle_from_the_leaving_atom": 119}, {"atoms": "Ge2–O3", "group": "OH", "length_ang": 1.809, "bond_order": 0.77, "charge": -0.83, "hydrogen_bonds_accepted": 1, "angle_from_the_leaving_atom": 119}, {"atoms": "Ge2–O4", "group": "OH₂", "length_ang": 1.932, "bond_order": 0.53, "charge": -0.7, "hydrogen_bonds_accepted": 0, "angle_from_the_leaving_atom": 117}]}, {"point": "saddle 4", "what": "Between the two ends of its descents, Ge2–O6 forms, Ge2–Si5 breaks, O6–O7 breaks and H14 moves from O1 to O10.", "unstable_mode_per_cm": "152i", "that_mode_mostly_changes": ["Si5–O6", "Ge2–Si5", "Ge2–O6"], "free_energy_at_25_C_kJ_per_mol": {"ωB97M-V": 64.9, "PBE0-D3(BJ)": 65.5, "r²SCAN-D4": 54.7, "LC-ωPBE-D3(BJ)": 81.6, "ωB97M-V in C-PCM": 63.9}, "energy_without_thermal_terms_by_ωB97M-V_kJ_per_mol": 3.6, "note": "By ωB97M-V, with the thermal terms, it lies under a neighbouring minimum, and so is no barrier from that side.", "centre": "Ge2", "centre's_charge": 1.19, "centre's_neighbours": [{"atoms": "Ge2–Si5", "group": "SiH₃(O), which leaves", "length_ang": 2.543, "bond_order": 0.67, "charge": 0.67}, {"atoms": "Ge2–O1", "group": "OH₂", "length_ang": 1.981, "bond_order": 0.47, "charge": -0.7, "hydrogen_bonds_accepted": 0, "angle_from_the_leaving_atom": 104}, {"atoms": "Ge2–O3", "group": "OH", "length_ang": 1.799, "bond_order": 0.8, "charge": -0.89, "hydrogen_bonds_accepted": 0, "angle_from_the_leaving_atom": 129}, {"atoms": "Ge2–O4", "group": "OH", "length_ang": 1.807, "bond_order": 0.77, "charge": -0.88, "hydrogen_bonds_accepted": 0, "angle_from_the_leaving_atom": 124}, {"atoms": "Ge2–O6", "group": "O(O)(Si)", "length_ang": 2.612, "bond_order": 0.12, "charge": -0.53, "hydrogen_bonds_accepted": 1, "angle_from_the_leaving_atom": 43}], "other_changing_bonds": [{"atoms": "Si5–O6", "length_ang": 1.884, "bond_order": 0.4}, {"atoms": "O6–O7", "length_ang": 1.456, "bond_order": 0.92}], "other_imaginary_modes_counted_as_real_per_cm": ["32i"]}, "the products' complex"], "barrier_at_25_C_kJ_per_mol": {"ωB97M-V": 68.2, "PBE0-D3(BJ)": 68.3, "r²SCAN-D4": 59.8, "LC-ωPBE-D3(BJ)": 81.6, "ωB97M-V in C-PCM": 73.3}}, "net_reaction": {"about": "That bond's reaction with the neutral reagent, between separate molecules in the continuum with no explicit water, each at 1 mol/L but for water, which is pure. The path's own products may differ from these, as by taking up water. Against eight measured equilibria, ωB97M-V's net reactions are 28 kJ/mol (109%) too favourable for the four in which HF replaces a borate's OH, and 6 (47%) off on average for the rest.", "smiles": "CC(=O)OO + [OH][Ge]([OH])([OH])[SiH3] >> CC(=O)O + [OH][Ge]([OH])([OH])[O][SiH3]", "free_energy_at_25_C_kJ_per_mol": {"ωB97M-V": -448.2, "PBE0-D3(BJ)": -426.0, "r²SCAN-D4": -430.7, "LC-ωPBE-D3(BJ)": -445.7, "CCSD(T)": -455.0, "ωB97M-V in C-PCM": -449.2}, "energy_without_thermal_terms_by_ωB97M-V_kJ_per_mol": -452.7}, "other_saddles_or_held_points": {"about": "These are the structures' own B3LYP-D4 energies, with no thermal terms, above the reactants' complex. None is on the paths above.", "list": [{"between": ["an intermediate with the bond whole", "an adduct"], "is_a_saddle": true, "energy_kJ_per_mol": 52.3, "changing_bonds_ang": ["Ge–O 2.65", "Si–O 2.27"]}, {"between": ["intermediate 2", "an intermediate with the bond whole"], "is_a_saddle": true, "energy_kJ_per_mol": 54.6, "changing_bonds_ang": ["O–H 1.20", "O–H 1.23"]}, {"between": ["the reactants' complex", "an intermediate with the bond whole"], "is_a_saddle": true, "energy_kJ_per_mol": 56.8, "changing_bonds_ang": ["Si–O 2.06", "O–H 1.45", "O–H 1.33", "O–H 1.06", "O–H 1.11"]}, {"between": ["the reactants' complex", "the products' complex"], "is_a_saddle": true, "energy_kJ_per_mol": 59.1, "changing_bonds_ang": ["Ge–Si 2.40", "Ge–O 3.58", "O–H 1.04", "Si–O 3.63", "O–O 1.43", "O–H 1.50"]}, {"between": ["the products' complex", "an adduct"], "is_a_saddle": true, "energy_kJ_per_mol": 64.7, "changing_bonds_ang": ["Ge–Si 2.47", "Ge–O 2.03", "Si–O 2.20", "O–O 1.57"]}, {"between": ["the reactants' complex", "the products' complex"], "is_a_saddle": true, "energy_kJ_per_mol": 98.3, "changing_bonds_ang": ["Ge–Si 2.48", "Ge–O 2.02", "Si–O 2.30", "O–O 1.61", "O–H 2.82", "O–H 1.47", "O–H 1.44", "O–H 1.06", "O–H 1.05"]}]}, "starts_in_the_search": 12957, "series": ["Ge–SiH₃, with OH or SiH₃ on the centre, in which what changes is the number of SiH₃ groups on the centre", "Ge–SiH₃, with H or OH on the centre, in which what changes is the number of OH groups on the centre", "Ge–SiH₃, with OH or F on the centre, in which what changes is the number of F groups on the centre", "M(OH)₃–M′H₃, in which what changes is the elements M and M′", "Ge(OH)₃–SiH₃ with each etchant"], "structures_ang": {"the separate cluster": ["O -1.385 -1.308 1.090", "Ge -0.523 0.125 0.419", "O -1.978 1.059 -0.066", "O 0.119 1.086 1.810", "Si 1.091 -0.348 -1.293", "H -0.780 -2.038 1.298", "H -1.753 1.912 -0.469", "H 1.022 0.824 2.055", "H 0.416 -1.147 -2.342", "H 2.199 -1.111 -0.672", "H 1.572 0.945 -1.831"], "the reactants' complex": ["O 1.352 -0.160 -0.692", "Ge -0.383 -0.549 -1.170", "O -1.261 0.624 -0.123", "O -0.639 0.026 -2.831", "Si -0.944 -2.858 -0.866", "O 1.539 0.489 1.862", "O 1.328 -0.779 2.488", "C 0.034 -1.017 2.805", "C -0.091 -2.296 3.573", "O -0.878 -0.273 2.507", "O 2.385 2.226 -1.704", "O -1.595 3.241 -0.831", "O -0.015 2.657 -3.035", "H 1.988 -0.851 -0.941", "H -1.124 0.430 0.830", "H -0.415 0.993 -2.944", "H -0.083 -3.662 -1.763", "H -2.376 -3.020 -1.203", "H -0.684 -3.176 0.556", "H 1.511 0.246 0.885", "H -0.931 -2.872 3.159", "H -0.330 -2.039 4.618", "H 0.833 -2.886 3.545", "H 2.522 2.835 -0.963", "H 2.054 1.395 -1.292", "H -1.526 2.303 -0.527", "H -2.536 3.376 -1.017", "H 0.874 2.615 -2.609", "H -0.607 2.982 -2.317"], "saddle 1": ["O -3.221 0.487 -1.284", "Ge -1.532 1.129 -1.486", "O -1.697 2.517 -2.657", "O -1.487 2.052 0.078", "Si 0.200 -0.444 -2.184", "O 0.270 -0.711 -0.210", "O 1.289 -1.679 0.115", "C 2.313 -1.166 0.814", "C 3.329 -2.223 1.133", "O 2.392 0.001 1.153", "O -1.654 -1.409 1.369", "O 1.070 2.428 0.843", "O -2.554 0.733 2.024", "H -3.424 -0.205 -1.932", "H -1.443 2.256 -3.556", "H -2.157 1.327 1.294", "H -0.135 -1.886 -2.325", "H -0.046 -0.033 -3.640", "H 1.636 -0.065 -2.110", "H -0.548 2.234 0.355", "H 3.084 -3.187 0.672", "H 3.376 -2.335 2.227", "H 4.313 -1.875 0.785", "H -1.256 -1.889 2.114", "H -0.895 -1.167 0.728", "H 1.482 1.536 0.881", "H 1.579 2.910 0.174", "H -2.181 1.039 2.867", "H -2.103 -0.375 1.756"], "intermediate 1": ["O -3.342 1.292 -0.903", "Ge -2.014 0.735 -2.111", "O -1.934 -0.961 -1.290", "O -0.508 1.532 -0.845", "Si 1.969 -1.143 -2.621", "O 1.846 0.059 -1.403", "O 2.129 -0.565 -0.134", "C 2.590 0.339 0.782", "C 2.779 -0.341 2.101", "O 2.771 1.502 0.520", "O -3.464 1.247 1.781", "O -0.735 0.975 1.711", "O -0.529 -1.654 0.930", "H -3.737 2.129 -1.196", "H -1.618 -1.612 -1.937", "H 0.361 1.146 -1.087", "H 3.360 -1.637 -2.662", "H 1.593 -0.354 -3.809", "H 1.015 -2.231 -2.327", "H -1.046 -1.417 0.116", "H 2.793 -1.434 2.004", "H 3.713 0.021 2.553", "H 1.939 -0.047 2.750", "H -3.470 1.226 0.785", "H -3.916 0.435 2.054", "H -1.705 1.081 1.869", "H -0.613 1.350 0.149", "H -0.620 0.001 1.590", "H 0.393 -1.672 0.630"], "saddle 2": ["O -1.507 -1.318 -0.486", "Ge -0.936 0.049 -1.606", "O -0.487 1.378 -0.120", "O -2.658 0.733 -1.856", "Si 1.963 -0.304 -2.870", "O 1.405 -0.491 -1.242", "O 2.696 -0.832 -0.364", "C 2.627 -0.226 0.809", "C 3.788 -0.605 1.688", "O 1.732 0.536 1.156", "O -4.335 0.840 0.271", "O -2.165 1.263 1.888", "O -0.695 -1.132 2.138", "H -2.467 -1.274 -0.340", "H 0.375 1.098 0.293", "H -2.683 1.444 -2.516", "H 1.765 1.087 -3.327", "H 1.289 -1.269 -3.761", "H 3.409 -0.609 -2.812", "H -0.926 -1.259 1.185", "H 4.536 -1.207 1.158", "H 4.242 0.319 2.074", "H 3.387 -1.177 2.540", "H -3.782 0.796 -0.552", "H -4.778 -0.020 0.326", "H -3.008 1.052 1.415", "H -1.160 1.411 0.641", "H -1.793 0.396 2.165", "H 0.165 -0.680 2.108"], "the products' complex": ["O -2.037 1.060 -2.847", "Ge -1.406 0.429 -1.312", "O -2.448 -0.874 -0.745", "O -1.209 1.732 -0.124", "Si 1.446 0.103 -2.741", "O 0.182 -0.213 -1.730", "O 0.681 -0.514 1.693", "C 1.664 -0.846 1.031", "C 2.044 -2.269 0.755", "O 2.467 0.047 0.485", "O -1.837 -1.425 1.840", "O 1.351 2.408 0.578", "O -2.612 1.209 2.102", "H -2.873 1.543 -2.742", "H -2.253 -1.141 0.191", "H -1.731 1.573 0.717", "H 2.435 -0.984 -2.570", "H 0.980 0.129 -4.150", "H 2.068 1.410 -2.420", "H 0.421 2.209 0.300", "H 1.489 -2.950 1.411", "H 3.128 -2.408 0.877", "H 1.797 -2.493 -0.296", "H -2.025 -2.261 2.292", "H -0.858 -1.292 1.870", "H 2.075 0.982 0.573", "H 1.706 2.983 -0.118", "H -2.423 0.245 2.180", "H -2.224 1.609 2.896"], "saddle 3": ["O -1.583 0.172 0.180", "Ge -0.802 -1.129 -1.088", "O -1.578 -0.526 -2.596", "O -1.859 -2.551 -0.699", "Si 1.627 -1.213 -0.397", "O 1.173 0.547 -0.920", "O 1.985 1.604 -0.347", "C 1.308 2.324 0.557", "C 2.147 3.435 1.111", "O 0.150 2.103 0.874", "O 0.252 1.421 -3.413", "O -1.895 -3.393 1.898", "O -2.347 -0.783 2.440", "H -0.920 0.895 0.378", "H -1.011 0.162 -3.020", "H -2.749 -2.487 -1.086", "H 1.375 -2.623 0.103", "H 2.279 -0.664 0.827", "H 2.551 -1.487 -1.526", "H -1.851 -3.185 0.932", "H 2.129 3.369 2.209", "H 1.686 4.391 0.818", "H 3.180 3.394 0.745", "H 0.840 1.162 -4.139", "H 0.745 1.197 -2.593", "H -2.150 -1.756 2.377", "H -1.012 -3.720 2.127", "H -1.791 -0.449 3.162", "H -1.882 -0.208 1.088"], "intermediate 2": ["O 1.397 -0.914 -3.382", "Ge 0.877 -0.624 -1.677", "O 0.309 -2.283 -1.231", "O -0.826 0.216 -2.035", "Si 2.401 0.555 -0.136", "O 0.861 1.285 0.714", "O -0.069 0.242 1.080", "C -0.230 0.067 2.406", "C 0.502 0.962 3.349", "O -0.994 -0.831 2.729", "O -1.758 -2.549 0.596", "O -2.938 -0.975 -1.235", "O -0.873 2.554 -0.937", "H 2.047 -0.260 -3.687", "H 0.126 -2.837 -2.009", "H -1.677 -0.277 -1.709", "H 3.537 0.049 -1.027", "H 2.730 2.010 -0.236", "H 2.706 -0.264 1.067", "H -0.192 2.288 -0.270", "H 0.256 2.013 3.135", "H 0.224 0.702 4.376", "H 1.586 0.846 3.205", "H -1.526 -1.975 1.357", "H -0.959 -2.528 0.020", "H -2.623 -1.558 -0.489", "H -3.550 -0.339 -0.832", "H -0.882 1.171 -1.678", "H -0.463 3.257 -1.464"], "saddle 4": ["O -1.723 -0.100 -0.228", "Ge -1.046 -0.649 -2.006", "O -1.751 0.686 -2.985", "O -2.308 -1.890 -2.367", "Si 1.395 -1.211 -1.565", "O 1.043 0.550 -0.994", "O 1.945 1.070 0.023", "C 1.363 1.128 1.223", "C 2.292 1.652 2.272", "O 0.203 0.795 1.425", "O 0.213 2.670 -2.643", "O -0.916 -0.968 3.333", "O -2.621 -1.874 1.406", "H -0.980 0.293 0.311", "H -1.136 1.456 -2.992", "H -2.042 -2.775 -2.072", "H 1.042 -2.651 -1.879", "H 2.156 -1.451 -0.303", "H 2.248 -0.868 -2.730", "H -0.481 -0.258 2.817", "H 2.323 0.925 3.098", "H 1.871 2.592 2.662", "H 3.301 1.826 1.881", "H 0.815 2.807 -3.390", "H 0.670 2.020 -2.066", "H -2.043 -1.635 2.177", "H -1.343 -0.514 4.076", "H -2.371 -2.780 1.164", "H -2.117 -0.848 0.354"]}, "run_times": ["search by a learned potential (OrbMol-v2) plus a model of solvation, 3 runs (29 atoms): 481 to 956 s each on 32 vCPUs (AMD EPYC).", "convergence of saddles, with the descents to their ends, by B3LYP-D4 in C-PCM water, in PySCF, 15 runs (29 atoms): 140 to 2,672 s each on 16 vCPUs (AMD EPYC).", "relaxation of the lowest candidates by B3LYP-D4 in C-PCM water, in PySCF, 4 runs (29 atoms): 490 to 834 s each on 16 vCPUs (AMD EPYC, Intel Xeon).", "vibrations by B3LYP-D4 in C-PCM water, in PySCF, 12 runs (29 atoms): 572 to 1,164 s each on 32 vCPUs (AMD EPYC, Intel Xeon).", "def2-TZVPD single points in PySCF, in four functionals in SMD water, and in ωB97M-V also in C-PCM and a vacuum, 15 runs (29 atoms): 627 to 1,104 s each on 8 vCPUs (AMD EPYC, Intel Xeon).", "search by a learned potential (OrbMol-v2) plus a model of solvation, 4 runs (11 to 18 atoms): 72 to 634 s each on 16 vCPUs (AMD EPYC).", "relaxation of the lowest candidates by B3LYP-D4 in C-PCM water, in PySCF, 5 runs (8 to 18 atoms): 30 to 307 s each on 4 vCPUs (AMD EPYC, Intel Xeon).", "vibrations by B3LYP-D4 in C-PCM water, in PySCF, 4 runs (8 to 12 atoms): 50 to 275 s each on 4 vCPUs (AMD EPYC).", "vibrations by B3LYP-D4 in C-PCM water, in PySCF (18 atoms): 214 s on 16 vCPUs (AMD EPYC).", "search by a learned potential (OrbMol-v2) plus a model of solvation, 2 runs (8 to 9 atoms): 22 to 279 s each on 4 vCPUs (AMD EPYC).", "def2-TZVPD single points in PySCF, in four functionals in SMD water, and in ωB97M-V also in C-PCM and a vacuum, 5 runs (8 to 18 atoms): 44 to 325 s each on 4 vCPUs (AMD EPYC)."]}